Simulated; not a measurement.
{"formula": "NaCrW2O8", "space_group": "P2/c", "property": "band gap and magnetic moments under pressure", "method": {"name": "r²SCAN+U (U = 1 eV on Cr and 3 eV on W), from cells of slightly less and more volume with the shape and atoms relaxed, at 0 K", "program": "dft", "known_error": "In our tests of r²SCAN on nine mostly stiff crystals without moments, the gap's dE/d ln V was on average 1.0 eV from the measured one and its dE/dP 7 meV per GPa, though a soft crystal's error per GPa can be many times that, and those tests say nothing of a magnet's slopes."}, "notes": ["The slopes leave out spin–orbit coupling, which can change them.", "The remaining notes are on the crystal's structure and ground state.", "In our tests on oxides, the gap in r²SCAN with a U missed measured ones by 0.5 eV on average, and was about as often too wide as too narrow.", "r²SCAN+U can choose the wrong magnetic order, or give one to a crystal that really has none."], "caution": "Some of these results are doubtful; see the notes after them.", "structure": {"cell": {"a": 9.808, "b": 5.733, "c": 4.949, "beta": 90.12}, "sites": [["Na", "2e", 0, 0.1916, 0.25], ["Cr", "2f", 0.5, 0.1481, 0.25], ["W", "4g", 0.2646, 0.3179, 0.7361], ["O", "4g", 0.1465, 0.1202, 0.6168], ["O", "4g", 0.1714, 0.4117, 0.0474], ["O", "4g", 0.3771, 0.3742, 0.4216], ["O", "4g", 0.3917, 0.1209, 0.9103]], "relaxed_in": "r²SCAN+U (U = 1 eV on Cr and 3 eV on W)", "starting_structure": "a calculated one from the Materials Project"}, "values": {"gap_slope_with_pressure_meV_per_GPa": -3.4, "gap_slope_with_log_volume_eV": 0.34, "least_direct_gap_slope_with_log_volume_eV": -0.07, "log_moment_slope_with_log_volume": 0.11, "hydrostatic_bulk_modulus_GPa": 102}, "ground_state": {"method": "r²SCAN+U", "program": "dft", "energy_above_hull_meV_per_atom": 0, "band_gap_eV": 2.41, "band_gap_with_spin_orbit_eV": 2.4, "magnetic_order": "antiferromagnetic"}, "notes_on_the_results": {"notes": ["With 2% less and more volume (steps of 0.02 in ln V), and the shape and atoms relaxed, in the same magnetic order, the pressure changes by +2.17 and −1.90 GPa, which is a bulk modulus of 102 GPa. Each 1% of volume changes a by 0.50%, b by 0.35% and c by 0.16%, and the angles too.", "The r²SCAN+U gap changes by −8 meV when squeezed and by +5 meV when stretched, so dE/d ln V is 0.34 eV and dE/dP is −3.4 meV per GPa.", "The least direct gap changes by 0 meV when squeezed and by −3 meV when stretched, so its dE/d ln V is −0.07 eV and its dE/dP is 0.6 meV per GPa. The two sides differ, so that slope is rough.", "The integral of the spin density's size, which is 0.26 μB per atom, changes by −0.22% when squeezed and by +0.22% when stretched, so d ln m/d ln V is 0.11.", "A slope of under 1 eV in the volume is within the method's error, so even its sign is unsure."]}, "run_times": {"this_property": ["r²SCAN+U relaxation in a fixed cell, 7 runs (48 atoms, 64 k-points, spin-polarised): from 52 s (1 step) to 2.6 min (6 steps) on 16 vCPUs, summing to 14 min.", "r²SCAN+U single point with band energies, 3 runs (48 atoms, 64 k-points, spin-polarised): from 46 s (bands at 18 k-points) to 56 s (bands at 29 k-points) on 16 vCPUs (AMD EPYC), summing to 2.5 min.", "Together these used 4.3 vCPU-hours."]}}